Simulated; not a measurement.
{"formula": "LaMnRu", "space_group": "Imma", "property": "plasma frequency and Fermi velocity", "method": {"name": "r²SCAN", "program": "The DFT code and BoltzTraP2 26.3.1", "known_error": "In our tests on 28 metals, its plasma frequencies missed the measured ones by 13% in the median and were mostly too high, most of all in the magnets Fe and FeSn, at 1.7 and 2.6 times the measured."}, "notes": ["BoltzTraP2 interpolated the bands from 4069 irreducible k-points. The sums over the Fermi surface are at 300 K, without spin–orbit coupling. The plasma frequency is Drude's, unscreened. All electrons are taken to have one mean free path λ, which isn't calculated. Correlations that make electrons heavier are left out.", "These are the figures of the magnetic order that is given, and can change much with that order.", "The remaining notes are on the crystal's structure and ground state.", "r²SCAN can give a metal moments that are too large, or that the real one lacks, and can choose the wrong order.", "r²SCAN's large moments on Mn made several metals' volumes over 5% too large in our tests."], "caution": "The crystal's structure or ground state is in some doubt; see the notes after the results.", "structure": {"cell": {"a": 6.021, "b": 5.868, "c": 6.826}, "sites": [["La", "4e", 0, 0.25, 0.6609], ["Mn", "4c", 0.25, 0.25, 0.25], ["Ru", "4a", 0, 0, 0]], "relaxed_in": "r²SCAN", "starting_structure": "a calculated one from the Alexandria database"}, "values": {"plasma_frequency_eV": 2.78, "rms_fermi_velocity_1e5_m_per_s": 2.98, "resistivity_times_mean_free_path_1e-16_ohm_m2": 20.7, "lowest_plasma_frequency_eV": 2.08, "highest_plasma_frequency_eV": 3.1, "resistivity_times_mean_free_path_along_best_axis_1e-16_ohm_m2": 16.6, "resistivity_times_mean_free_path_along_worst_axis_1e-16_ohm_m2": 34.5}, "ground_state": {"method": "r²SCAN", "program": "dft", "energy_above_hull_meV_per_atom": 72, "magnetic_order": "antiferromagnetic", "kind_of_order_is_decided_in_this_method": false}, "notes_on_the_results": {"notes": ["The plasma frequency is 3.10 eV along c, 3.04 along b and 2.08 along a, with a root mean square of 2.78. On their own k-mesh, these sums have 0.67 states per eV and atom at the Fermi level.", "The resistivity times λ is 16.6 × 10⁻¹⁶ Ω m² along c, 18.0 along b and 34.5 along a, with a harmonic mean of 20.7.", "The remaining notes are on the crystal's structure and ground state.", "The magnetic order is undecided, since the lowest states are too close to rank with confidence."]}, "run_times": {"this_property": ["r²SCAN single point with band energies, 12 runs (6 atoms, 9×9×9 k-mesh, spin-polarised): from 15 s (bands at 476 k-points) to 76 s (bands at 652 k-points) on 16 vCPUs, summing to 7.7 min.", "BoltzTraP2, band interpolation and Boltzmann transport, 3 runs (6 atoms, 8 bands): from 5 s (205 irreducible k-points) to 13 s (1,305 irreducible k-points) on 4 vCPUs (AMD EPYC), summing to 23 s.", "BoltzTraP2, band interpolation and Boltzmann transport (6 atoms, 8 bands, 4,069 irreducible k-points): 44 s on 32 vCPUs (AMD EPYC).", "Together these used 2.5 vCPU-hours."]}}